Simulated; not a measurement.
{"series": "On fluorides and fluorinated surfaces, SiI₄ hands one I to a metal atom, and leaves with one of the surface's halogen atoms", "what_changes": "the surface", "about": "These values are gathered from the members' own records, and the series may have further members that aren't given here. A pair of members is compared in the methods that have both. The methods disagree on it if two put it in opposite orders, each by more than any stated margin, and it's otherwise too close to tell if one is within that margin. Signs are counted likewise. A percentage is null where the mean size is within the margin. Agreement between methods doesn't show that they're right.", "quantities": [{"quantity": "the barrier from the lowest earlier minimum on the surface to the saddle, in eV", "methods_and_checks": ["A model of a step in thermal atomic layer etching. Materials and reagents are varied systematically, so this pair needn't be a known or workable etch. A star marks what is bound to the surface. Each gas is the one written molecule, though some would condense or form dimers, as those of Al and Ga do strongly. Plane-wave PAW DFT on slabs in the DFT code, with no zero-point terms. A learned potential proposed the structures, r²SCAN+rVV10 converged them, and any other method is a single point on those. This sort missed our check against the temperatures at which chlorosilanes begin to exchange Cl for F on fluoride powders, which tests only an order. Over 14 cases, the path's highest point over the free reagent in r²SCAN+rVV10 put 16 of 22 like pairs (73%) in the measured order, where the mark was 75% and chance gives 50%. No other reagent or sort of surface was tested. Si(CH₃)₄, which doesn't react, lay above SiCl₄ on 5 of the 5 fluorides that have both values, where the mark was 5 of 6. No single step's measured barrier was found. RPBE has no dispersion term, so can put a state that dispersion binds, as it does a large adsorbed molecule, far too high. The methods' agreement is therefore also counted without it. A search with twice the effort and another seed led DFT to a highest saddle or a product over 0.1 eV lower in 8 of 28 repeated cases (by up to 1.19 eV), and to another sort of outcome in 3. On bare oxides alone, it found a lower one in 4 of 7. "], "members": [{"member": "HfF₄(100)", "note": "F* + SiI₄ → I* + SiFI₃. Si goes to a terminal F that isn't bonded to that Hf atom. Its own record lists a doubt.", "r²SCAN+rVV10": 0.88, "HSE06-D3(BJ)": 0.96, "rev-vdW-DF2": 0.99, "RPBE": 1.47, "ωB97M-V": 0.89}, {"member": "LaF₃(0001)", "note": "F* + SiI₄ → I* + SiFI₃. Si goes to a bridging F that isn't bonded to that La atom. Its own record lists a doubt.", "r²SCAN+rVV10": 0.53, "HSE06-D3(BJ)": 0.51, "rev-vdW-DF2": 0.53, "RPBE": 0.88, "ωB97M-V": 0.43}, {"member": "LiF(100)", "note": "F* + SiI₄ → I* + SiFI₃. Si goes to a bridging F of the same Li atom. In r²SCAN+rVV10 this path's own products lie 0.7 eV above the saddle. Its path ends far above the lowest product."}, {"member": "fluorinated wurtzite ZnO(10-10), with 11.9 F per nm²", "note": "F* + SiI₄ → I* + SiFI₃. Si goes to a bridging F of the same Zn atom. It's on the prepared surface, which can rebuild to a lower form. Its own record lists a doubt.", "r²SCAN+rVV10": 0.27, "HSE06-D3(BJ)": 0.31, "rev-vdW-DF2": 0.31, "RPBE": 0.63}], "agreement": {"margin": 0.03, "all methods but RPBE": {"on_each_member's_sign": {"agree": 3, "disagree": 0}, "on_each_pair's_order": {"agree": 3, "disagree": 0}}, "all methods": {"on_each_member's_sign": {"agree": 3, "disagree": 0}, "on_each_pair's_order": {"agree": 3, "disagree": 0}}, "HSE06-D3(BJ) against r²SCAN+rVV10": {"on_each_member's_sign": {"agree": 3, "disagree": 0}, "on_each_pair's_order": {"agree": 3, "disagree": 0}, "mean_difference": 0.0333, "mean_absolute_difference_as_percent_of_the_mean_size": 8.3, "mean_absolute_difference_in_changes_between_members_as_percent_of_their_mean_size": 16.4}, "rev-vdW-DF2 against r²SCAN+rVV10": {"on_each_member's_sign": {"agree": 3, "disagree": 0}, "on_each_pair's_order": {"agree": 3, "disagree": 0}, "mean_difference": 0.05, "mean_absolute_difference_as_percent_of_the_mean_size": 8.9, "mean_absolute_difference_in_changes_between_members_as_percent_of_their_mean_size": 18.0}, "ωB97M-V against r²SCAN+rVV10": {"on_each_member's_sign": {"agree": 2, "disagree": 0}, "on_each_pair's_order": {"agree": 1, "disagree": 0}, "mean_difference": -0.045, "mean_absolute_difference_as_percent_of_the_mean_size": 7.8, "mean_absolute_difference_in_changes_between_members_as_percent_of_their_mean_size": 31.4}, "RPBE against r²SCAN+rVV10": {"on_each_member's_sign": {"agree": 3, "disagree": 0}, "on_each_pair's_order": {"agree": 3, "disagree": 0}, "mean_difference": 0.433, "mean_absolute_difference_as_percent_of_the_mean_size": 77.4, "mean_absolute_difference_in_changes_between_members_as_percent_of_their_mean_size": 39.3}}}, {"quantity": "the saddle's energy from the gas, in eV", "methods_and_checks": ["A model of a step in thermal atomic layer etching. Materials and reagents are varied systematically, so this pair needn't be a known or workable etch. A star marks what is bound to the surface. Each gas is the one written molecule, though some would condense or form dimers, as those of Al and Ga do strongly. Plane-wave PAW DFT on slabs in the DFT code, with no zero-point terms. A learned potential proposed the structures, r²SCAN+rVV10 converged them, and any other method is a single point on those. This sort missed our check against the temperatures at which chlorosilanes begin to exchange Cl for F on fluoride powders, which tests only an order. Over 14 cases, the path's highest point over the free reagent in r²SCAN+rVV10 put 16 of 22 like pairs (73%) in the measured order, where the mark was 75% and chance gives 50%. No other reagent or sort of surface was tested. Si(CH₃)₄, which doesn't react, lay above SiCl₄ on 5 of the 5 fluorides that have both values, where the mark was 5 of 6. No single step's measured barrier was found. RPBE has no dispersion term, so can put a state that dispersion binds, as it does a large adsorbed molecule, far too high. The methods' agreement is therefore also counted without it. A search with twice the effort and another seed led DFT to a highest saddle or a product over 0.1 eV lower in 8 of 28 repeated cases (by up to 1.19 eV), and to another sort of outcome in 3. On bare oxides alone, it found a lower one in 4 of 7. "], "members": [{"member": "HfF₄(100)", "note": "F* + SiI₄ → I* + SiFI₃. Si goes to a terminal F that isn't bonded to that Hf atom. Its own record lists a doubt.", "r²SCAN+rVV10": 0.18, "HSE06-D3(BJ)": 0.17, "rev-vdW-DF2": 0.5, "RPBE": 1.97, "ωB97M-V": 0.16}, {"member": "LaF₃(0001)", "note": "F* + SiI₄ → I* + SiFI₃. Si goes to a bridging F that isn't bonded to that La atom. Its own record lists a doubt.", "r²SCAN+rVV10": -0.25, "HSE06-D3(BJ)": -0.57, "rev-vdW-DF2": -0.09, "RPBE": 1.26, "ωB97M-V": -0.41}, {"member": "LiF(100)", "note": "F* + SiI₄ → I* + SiFI₃. Si goes to a bridging F of the same Li atom. In r²SCAN+rVV10 this path's own products lie 0.7 eV above the saddle. Its path ends far above the lowest product."}, {"member": "fluorinated wurtzite ZnO(10-10), with 11.9 F per nm²", "note": "F* + SiI₄ → I* + SiFI₃. Si goes to a bridging F of the same Zn atom. It's on the prepared surface, which can rebuild to a lower form. Its own record lists a doubt.", "r²SCAN+rVV10": -0.44, "HSE06-D3(BJ)": -0.54, "rev-vdW-DF2": -0.2, "RPBE": 1.21}], "agreement": {"margin": 0.03, "all methods but RPBE": {"on_each_member's_sign": {"agree": 3, "disagree": 0}, "on_each_pair's_order": {"agree": 2, "disagree": 0, "too_close_to_tell": 1}}, "all methods": {"on_each_member's_sign": {"agree": 1, "disagree": 2}, "on_each_pair's_order": {"agree": 2, "disagree": 0, "too_close_to_tell": 1}}, "HSE06-D3(BJ) against r²SCAN+rVV10": {"on_each_member's_sign": {"agree": 3, "disagree": 0}, "on_each_pair's_order": {"agree": 2, "disagree": 0, "too_close_to_tell": 1}, "mean_difference": -0.143, "mean_absolute_difference_as_percent_of_the_mean_size": 49.4, "mean_absolute_difference_in_changes_between_members_as_percent_of_their_mean_size": 50.0}, "rev-vdW-DF2 against r²SCAN+rVV10": {"on_each_member's_sign": {"agree": 3, "disagree": 0}, "on_each_pair's_order": {"agree": 3, "disagree": 0}, "mean_difference": 0.24, "mean_absolute_difference_as_percent_of_the_mean_size": 82.8, "mean_absolute_difference_in_changes_between_members_as_percent_of_their_mean_size": 25.8}, "ωB97M-V against r²SCAN+rVV10": {"on_each_member's_sign": {"agree": 2, "disagree": 0}, "on_each_pair's_order": {"agree": 1, "disagree": 0}, "mean_difference": -0.09, "mean_absolute_difference_as_percent_of_the_mean_size": 41.9, "mean_absolute_difference_in_changes_between_members_as_percent_of_their_mean_size": 32.6}, "RPBE against r²SCAN+rVV10": {"on_each_member's_sign": {"agree": 1, "disagree": 2}, "on_each_pair's_order": {"agree": 3, "disagree": 0}, "mean_difference": 1.65, "mean_absolute_difference_as_percent_of_the_mean_size": 569.0, "mean_absolute_difference_in_changes_between_members_as_percent_of_their_mean_size": 45.2}}}, {"quantity": "the adsorption energy, in eV", "methods_and_checks": ["A model of a step in thermal atomic layer etching. Materials and reagents are varied systematically, so this pair needn't be a known or workable etch. A star marks what is bound to the surface. Each gas is the one written molecule, though some would condense or form dimers, as those of Al and Ga do strongly. Plane-wave PAW DFT on slabs in the DFT code, with no zero-point terms. A learned potential proposed the structures, r²SCAN+rVV10 converged them, and any other method is a single point on those. This sort missed our check against the temperatures at which chlorosilanes begin to exchange Cl for F on fluoride powders, which tests only an order. Over 14 cases, the path's highest point over the free reagent in r²SCAN+rVV10 put 16 of 22 like pairs (73%) in the measured order, where the mark was 75% and chance gives 50%. No other reagent or sort of surface was tested. Si(CH₃)₄, which doesn't react, lay above SiCl₄ on 5 of the 5 fluorides that have both values, where the mark was 5 of 6. No single step's measured barrier was found. RPBE has no dispersion term, so can put a state that dispersion binds, as it does a large adsorbed molecule, far too high. The methods' agreement is therefore also counted without it. A search with twice the effort and another seed led DFT to a highest saddle or a product over 0.1 eV lower in 8 of 28 repeated cases (by up to 1.19 eV), and to another sort of outcome in 3. On bare oxides alone, it found a lower one in 4 of 7. "], "members": [{"member": "HfF₄(100)", "note": "F* + SiI₄ → I* + SiFI₃. Its own record lists a doubt.", "r²SCAN+rVV10": -0.7, "HSE06-D3(BJ)": -0.79, "rev-vdW-DF2": -0.49, "RPBE": 0.5, "ωB97M-V": -0.73}, {"member": "LaF₃(0001)", "note": "F* + SiI₄ → I* + SiFI₃. Its own record lists a doubt.", "r²SCAN+rVV10": -0.78, "HSE06-D3(BJ)": -1.09, "rev-vdW-DF2": -0.61, "RPBE": 0.38, "ωB97M-V": -0.84}, {"member": "LiF(100)", "note": "F* + SiI₄ → I* + SiFI₃. Its own record lists a doubt.", "r²SCAN+rVV10": -0.5, "HSE06-D3(BJ)": -0.98, "rev-vdW-DF2": -0.39, "RPBE": 0.3, "ωB97M-V": -0.52}, {"member": "fluorinated wurtzite ZnO(10-10), with 11.9 F per nm²", "note": "F* + SiI₄ → I* + SiFI₃. It's on the prepared surface, which can rebuild to a lower form. Its own record lists a doubt.", "r²SCAN+rVV10": -0.71, "HSE06-D3(BJ)": -0.85, "rev-vdW-DF2": -0.51, "RPBE": 0.58}], "agreement": {"margin": 0.03, "all methods but RPBE": {"on_each_member's_sign": {"agree": 4, "disagree": 0}, "on_each_pair's_order": {"agree": 3, "disagree": 2, "too_close_to_tell": 1}}, "all methods": {"on_each_member's_sign": {"agree": 0, "disagree": 4}, "on_each_pair's_order": {"agree": 2, "disagree": 4}}, "HSE06-D3(BJ) against r²SCAN+rVV10": {"on_each_member's_sign": {"agree": 4, "disagree": 0}, "on_each_pair's_order": {"agree": 3, "disagree": 2, "too_close_to_tell": 1}, "mean_difference": -0.255, "mean_absolute_difference_as_percent_of_the_mean_size": 37.9, "mean_absolute_difference_in_changes_between_members_as_percent_of_their_mean_size": 157.6}, "rev-vdW-DF2 against r²SCAN+rVV10": {"on_each_member's_sign": {"agree": 4, "disagree": 0}, "on_each_pair's_order": {"agree": 5, "disagree": 0, "too_close_to_tell": 1}, "mean_difference": 0.172, "mean_absolute_difference_as_percent_of_the_mean_size": 25.7, "mean_absolute_difference_in_changes_between_members_as_percent_of_their_mean_size": 38.8}, "ωB97M-V against r²SCAN+rVV10": {"on_each_member's_sign": {"agree": 3, "disagree": 0}, "on_each_pair's_order": {"agree": 3, "disagree": 0}, "mean_difference": -0.0367, "mean_absolute_difference_as_percent_of_the_mean_size": 5.6, "mean_absolute_difference_in_changes_between_members_as_percent_of_their_mean_size": 14.3}, "RPBE against r²SCAN+rVV10": {"on_each_member's_sign": {"agree": 0, "disagree": 4}, "on_each_pair's_order": {"agree": 2, "disagree": 3, "too_close_to_tell": 1}, "mean_difference": 1.11, "mean_absolute_difference_as_percent_of_the_mean_size": 165.4, "mean_absolute_difference_in_changes_between_members_as_percent_of_their_mean_size": 177.6}}}, {"quantity": "the reaction energy, in eV", "methods_and_checks": ["A model of a step in thermal atomic layer etching. Materials and reagents are varied systematically, so this pair needn't be a known or workable etch. A star marks what is bound to the surface. Each gas is the one written molecule, though some would condense or form dimers, as those of Al and Ga do strongly. Plane-wave PAW DFT on slabs in the DFT code, with no zero-point terms. A learned potential proposed the structures, r²SCAN+rVV10 converged them, and any other method is a single point on those. This sort missed our check against the temperatures at which chlorosilanes begin to exchange Cl for F on fluoride powders, which tests only an order. Over 14 cases, the path's highest point over the free reagent in r²SCAN+rVV10 put 16 of 22 like pairs (73%) in the measured order, where the mark was 75% and chance gives 50%. No other reagent or sort of surface was tested. Si(CH₃)₄, which doesn't react, lay above SiCl₄ on 5 of the 5 fluorides that have both values, where the mark was 5 of 6. No single step's measured barrier was found. RPBE has no dispersion term, so can put a state that dispersion binds, as it does a large adsorbed molecule, far too high. The methods' agreement is therefore also counted without it. A search with twice the effort and another seed led DFT to a highest saddle or a product over 0.1 eV lower in 8 of 28 repeated cases (by up to 1.19 eV), and to another sort of outcome in 3. On bare oxides alone, it found a lower one in 4 of 7. "], "members": [{"member": "HfF₄(100)", "note": "F* + SiI₄ → I* + SiFI₃. The surface after is in the lowest form that was found with the ligand on that atom, and not the path's own. Its own record lists a doubt.", "r²SCAN+rVV10": -0.18, "rev-vdW-DF2": -0.08, "RPBE": 0.11, "HSE06-D3(BJ)": -0.15, "ωB97M-V": -0.19}, {"member": "LaF₃(0001)", "note": "F* + SiI₄ → I* + SiFI₃. Its own record lists a doubt.", "r²SCAN+rVV10": -0.72, "HSE06-D3(BJ)": -0.8, "rev-vdW-DF2": -0.55, "RPBE": -0.31, "ωB97M-V": -0.8}, {"member": "LiF(100)", "note": "F* + SiI₄ → I* + SiFI₃. The surface after is in the lowest form that was found with the ligand on that atom, and not the path's own. Its own record lists a doubt.", "r²SCAN+rVV10": -0.09, "rev-vdW-DF2": 0.07, "RPBE": 0.14, "HSE06-D3(BJ)": -0.25, "ωB97M-V": -0.16}, {"member": "fluorinated wurtzite ZnO(10-10), with 11.9 F per nm²", "note": "F* + SiI₄ → I* + SiFI₃. It's on the prepared surface, which can rebuild to a lower form. The surface after is in the lowest form that was found with the ligand on that atom, and not the path's own. r²SCAN+rVV10 chose that product, and in RPBE the path's own is lower. Its own record lists a doubt.", "r²SCAN+rVV10": -1.46, "rev-vdW-DF2": -1.34, "RPBE": -1.01, "HSE06-D3(BJ)": -1.49, "ωB97M-V": -1.45}], "agreement": {"margin": 0.03, "all methods but RPBE": {"on_each_member's_sign": {"agree": 3, "disagree": 1}, "on_each_pair's_order": {"agree": 5, "disagree": 1}}, "all methods": {"on_each_member's_sign": {"agree": 2, "disagree": 2}, "on_each_pair's_order": {"agree": 5, "disagree": 1}}, "rev-vdW-DF2 against r²SCAN+rVV10": {"on_each_member's_sign": {"agree": 3, "disagree": 1}, "on_each_pair's_order": {"agree": 6, "disagree": 0}, "mean_difference": 0.137, "mean_absolute_difference_as_percent_of_the_mean_size": 22.4, "mean_absolute_difference_in_changes_between_members_as_percent_of_their_mean_size": 5.4}, "HSE06-D3(BJ) against r²SCAN+rVV10": {"on_each_member's_sign": {"agree": 4, "disagree": 0}, "on_each_pair's_order": {"agree": 5, "disagree": 1}, "mean_difference": -0.06, "mean_absolute_difference_as_percent_of_the_mean_size": 12.2, "mean_absolute_difference_in_changes_between_members_as_percent_of_their_mean_size": 13.3}, "ωB97M-V against r²SCAN+rVV10": {"on_each_member's_sign": {"agree": 4, "disagree": 0}, "on_each_pair's_order": {"agree": 5, "disagree": 0, "too_close_to_tell": 1}, "mean_difference": -0.0375, "mean_absolute_difference_as_percent_of_the_mean_size": 6.9, "mean_absolute_difference_in_changes_between_members_as_percent_of_their_mean_size": 7.1}, "RPBE against r²SCAN+rVV10": {"on_each_member's_sign": {"agree": 2, "disagree": 2}, "on_each_pair's_order": {"agree": 5, "disagree": 0, "too_close_to_tell": 1}, "mean_difference": 0.345, "mean_absolute_difference_as_percent_of_the_mean_size": 56.3, "mean_absolute_difference_in_changes_between_members_as_percent_of_their_mean_size": 16.8}}}]}